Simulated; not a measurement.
{"material": "amorphous Si₅₈Li₂₈Al₁₄ oxide", "family": "silicate glasses and oxynitrides", "design": {"base": "Si", "second": "Al", "second_percent": 14, "third": "Li", "third_percent": 28, "fourth": null, "fourth_percent": 0, "nitrogen": 0}, "nominal_atomic_percent": {"Al": 5.58, "Li": 11.16, "O": 60.16, "Si": 23.11}, "method": "One cell of this glass, which learned potentials quenched from the melt and DFT then relaxed. One cell's values scatter about the glass's. Springs kept the hot anions from pairing. So fast a quench leaves more disorder than a real glass has, and the composition may really crystallise or unmix. VASP then calculated the cells in r²SCAN+rVV10 at one k-point, without spin. A cell counts as relaxed if no force is over 0.15 eV/Å. A learned potential proposes how the ions follow a strain or a field, and directions in which it slides are pinned. That can leave one cell's modulus a fifth too high. The moduli are Voigt's averages, an upper bound. Neighbours are counted within 1.32 times the cation's usual distance to its three nearest anions, and their means are over the cations. The mean bond length averages each kind of bond's median. The formation energy is from the elements' crystals and molecules, whose runs had their own cutoff and k-meshes, with no correction. The electrons' responses are plain r²SCAN's. The spectrum is of independent electrons on a finer mesh, with the empty bands raised by HSE06's shift. Tauc's line is fitted where α is 30,000 to 200,000 per cm, and no gap is given where it ends well below the cells' lowest transitions. The index is at 633 nm, from ε∞ in a finite field, with that spectrum's dispersion.", "check_against_measurements": {"summary": "Against measurements on dense films and bulk glasses of oxides and oxynitrides, this method's mean error, and its root-mean-square error in a change, were: density 1% low and 5% (45 cases); Young's modulus 18% low and 21% (29 cases); index 1% high and 3% (34 cases); dielectric constant κ 3% low and 37% (76 cases); Tauc gap 13% low and 23% (31 cases, and 1 with no value). Over amorphous materials of all sorts, they were 1% high and 2% for 50 bond lengths, and 1% high and 13% for 53 coordination numbers. No formation energy or thermal conductivity was compared.", "properties": {"density": {"bar": "met", "least_change_taken_as_resolved": "12%"}, "Young's modulus": {"bar": "missed, with an error in a change of 21% (23% among films), against a bar of 11% and 64% for predicting no change", "least_change_taken_as_resolved": "26%"}, "refractive index": {"bar": "missed, with an error in a change of 4.1% among films, against a bar of 3.5% and 19% for predicting no change", "least_change_taken_as_resolved": "7%"}, "dielectric constant κ": {"bar": "missed, with an error in a change of 37% (45% among films), against a bar of 15% and 90% for predicting no change", "least_change_taken_as_resolved": "57%"}, "Tauc gap": {"bar": "missed, with an error in a change of 23%, against a bar of 9% and 39% for predicting no change", "least_change_taken_as_resolved": "26%"}, "mean bond length": {"bar": "missed, with an error in a change of 2.7% among films, against a bar of 2% and 22% for predicting no change", "least_change_taken_as_resolved": "4%"}, "mean coordination number": {"bar": "missed, with an error in a change of 13% (15% among films), against a bar of 10% and 69% for predicting no change", "least_change_taken_as_resolved": "17%"}}}, "atoms_in_the_cell": {"Al": 6, "Li": 12, "O": 61, "Si": 23}, "density_g_per_cm3": 2.318, "youngs_modulus_gpa": 63.506, "mean_coordination": 4.0, "mean_bond_length_angstrom": 1.762, "formation_energy_ev_per_atom": -2.897, "bulk_modulus_gpa": 44.132, "shear_modulus_gpa": 25.197, "failures": [], "structure_from_the_learned_potential": {"cubic_cell_side_angstrom": 11.022, "positions_angstrom": {"Al": [[1.967, 1.579, 5.519], [7.295, 1.707, 6.763], [9.587, 10.762, 8.164], [10.936, 5.387, 6.249], [4.302, 10.334, 1.365], [4.386, 8.361, 7.121]], "Li": [[9.853, 2.052, 6.508], [2.535, 1.646, 2.183], [6.447, 5.534, 2.574], [5.547, 4.366, 0.355], [3.218, 9.52, 4.544], [1.896, 7.129, 6.006], [4.467, 7.213, 1.977], [7.079, 10.076, 6.11], [7.036, 4.214, 8.488], [0.834, 9.242, 8.323], [6.981, 6.287, 9.897], [3.255, 3.04, 7.336]], "O": [[1.802, 1.711, 9.953], [3.343, 5.953, 7.94], [5.337, 0.65, 1.717], [2.59, 10.936, 1.471], [8.201, 7.872, 6.213], [8.795, 10.954, 9.663], [0.324, 0.018, 8.438], [10.351, 10.978, 3.224], [10.135, 9.252, 5.178], [3.64, 6.609, 10.184], [3.067, 3.963, 9.442], [10.562, 2.377, 8.705], [5.092, 9.844, 6.483], [6.956, 2.371, 0.324], [1.514, 1.577, 3.646], [3.561, 7.875, 5.469], [5.545, 4.821, 9.5], [2.431, 4.403, 3.189], [1.84, 5.506, 0.894], [2.971, 3.06, 5.43], [1.782, 1.958, 7.329], [5.495, 7.042, 3.554], [5.265, 8.315, 8.655], [8.652, 3.823, 9.729], [4.747, 9.354, 0.036], [10.932, 7.137, 6.404], [9.975, 2.47, 3.626], [2.661, 8.411, 8.028], [1.163, 6.823, 9.582], [1.337, 9.438, 3.596], [6.046, 1.002, 5.748], [4.418, 5.219, 1.569], [3.274, 0.325, 5.402], [6.52, 2.241, 8.28], [4.467, 1.898, 10.139], [7.615, 1.607, 2.724], [9.161, 3.285, 1.311], [3.602, 8.98, 2.438], [9.624, 9.102, 0.263], [0.098, 4.482, 10.282], [0.148, 1.144, 5.562], [9.801, 4.876, 5.088], [9.923, 9.075, 7.792], [7.874, 4.026, 3.561], [1.115, 8.739, 1.088], [10.397, 4.743, 7.766], [7.241, 5.012, 0.635], [7.231, 8.83, 10.272], [10.126, 8.343, 2.709], [7.247, 5.474, 5.537], [8.178, 3.058, 6.1], [8.55, 0.496, 6.96], [2.926, 3.088, 0.932], [4.11, 5.338, 5.021], [5.656, 7.158, 6.326], [10.559, 6.693, 0.608], [5.915, 10.868, 9.28], [7.652, 10.783, 0.945], [7.491, 6.075, 8.109], [4.283, 1.137, 7.674], [1.536, 5.268, 5.576]], "Si": [[8.01, 3.684, 0.227], [4.074, 5.273, 9.285], [4.646, 0.355, 6.262], [7.21, 6.628, 6.681], [5.356, 1.305, 8.906], [10.697, 9.478, 3.713], [3.041, 2.633, 10.386], [10.176, 3.911, 9.094], [4.74, 6.829, 4.913], [2.959, 4.616, 1.676], [0.691, 5.86, 10.854], [9.783, 8.262, 6.428], [8.668, 2.831, 2.785], [8.31, 4.348, 5.116], [8.338, 9.938, 10.776], [0.925, 1.493, 8.585], [5.731, 9.317, 9.793], [6.851, 1.09, 1.388], [2.736, 4.504, 4.792], [10.993, 1.275, 3.957], [2.646, 7.105, 8.966], [10.584, 8.207, 1.153], [2.09, 9.526, 2.12]]}}, "structure_relaxed_by_dft": {"cubic_cell_side_angstrom": 11.018, "positions_angstrom": {"Al": [[1.965, 1.575, 5.521], [7.305, 1.707, 6.729], [9.583, 10.755, 8.155], [10.924, 5.382, 6.221], [4.306, 10.34, 1.372], [4.391, 8.382, 7.13]], "Li": [[9.873, 2.12, 6.569], [2.52, 1.652, 2.178], [6.282, 5.469, 2.551], [5.527, 4.296, 0.284], [3.193, 9.52, 4.56], [1.917, 7.092, 6.088], [4.478, 7.258, 1.952], [7.111, 10.068, 6.114], [7.043, 4.209, 8.428], [0.798, 9.19, 8.376], [6.97, 6.265, 9.905], [3.273, 3.015, 7.341]], "O": [[1.822, 1.66, 9.96], [3.273, 5.95, 7.919], [5.343, 0.657, 1.718], [2.593, 10.94, 1.449], [8.209, 7.845, 6.189], [8.817, 10.97, 9.666], [0.33, 11.001, 8.425], [10.311, 10.998, 3.273], [10.17, 9.244, 5.218], [3.651, 6.584, 10.165], [3.025, 3.946, 9.423], [10.584, 2.346, 8.723], [5.108, 9.855, 6.487], [6.966, 2.349, 0.291], [1.507, 1.576, 3.657], [3.551, 7.877, 5.497], [5.512, 4.776, 9.403], [2.466, 4.395, 3.187], [1.845, 5.498, 0.898], [2.98, 3.05, 5.439], [1.801, 1.926, 7.335], [5.462, 7.036, 3.557], [5.253, 8.32, 8.666], [8.662, 3.797, 9.685], [4.777, 9.332, 0.071], [10.939, 7.12, 6.459], [9.98, 2.519, 3.604], [2.664, 8.429, 8.045], [1.16, 6.855, 9.618], [1.339, 9.48, 3.604], [6.038, 1.031, 5.721], [4.441, 5.198, 1.546], [3.271, 0.32, 5.401], [6.548, 2.23, 8.256], [4.489, 1.923, 10.13], [7.631, 1.629, 2.702], [9.153, 3.317, 1.282], [3.604, 8.999, 2.461], [9.64, 9.106, 0.272], [0.1, 4.498, 10.254], [0.131, 1.201, 5.581], [9.753, 4.953, 5.063], [9.876, 9.053, 7.821], [7.847, 4.045, 3.539], [1.126, 8.727, 1.105], [10.401, 4.667, 7.709], [7.209, 4.999, 0.545], [7.251, 8.836, 10.254], [10.134, 8.364, 2.733], [7.192, 5.449, 5.557], [8.189, 3.055, 6.064], [8.542, 0.484, 6.949], [2.926, 3.085, 0.922], [4.108, 5.336, 5.055], [5.651, 7.17, 6.339], [10.554, 6.684, 0.65], [5.911, 10.87, 9.3], [7.659, 10.77, 0.952], [7.508, 6.087, 8.117], [4.295, 1.147, 7.67], [1.52, 5.251, 5.549]], "Si": [[8.004, 3.672, 0.18], [4.039, 5.25, 9.239], [4.65, 0.368, 6.251], [7.2, 6.624, 6.683], [5.378, 1.314, 8.899], [10.696, 9.499, 3.742], [3.043, 2.617, 10.374], [10.189, 3.888, 9.073], [4.729, 6.832, 4.933], [2.971, 4.608, 1.667], [0.683, 5.865, 10.868], [9.784, 8.243, 6.45], [8.668, 2.866, 2.762], [8.282, 4.363, 5.095], [8.356, 9.941, 10.77], [0.945, 1.452, 8.588], [5.741, 9.316, 9.804], [6.859, 1.087, 1.38], [2.744, 4.494, 4.796], [10.972, 1.309, 3.972], [2.636, 7.114, 8.975], [10.584, 8.208, 1.177], [2.091, 9.541, 2.127]]}}, "run_times": ["melt and quench on the learned potential PET-MAD-S 1.6 (with VASP's single points, to correct its pressure), 6 runs (98 to 102 atoms): 2,990 to 7,103 s each on 4 vCPUs (AMD EPYC, Intel Xeon).", "r²SCAN+rVV10 relaxation in VASP, 6 runs (98 to 102 atoms): 203 to 361 s each on 16 vCPUs (AMD EPYC, Intel Xeon).", "r²SCAN response to a field in VASP, 4 runs (98 to 102 atoms): 625 to 1,299 s each on 16 vCPUs (AMD EPYC, Intel Xeon).", "r²SCAN+rVV10 force constants in VASP, 4 runs (98 to 102 atoms): 407 to 617 s each on 16 vCPUs (AMD EPYC, Intel Xeon).", "r²SCAN+rVV10 elastic constants in VASP, 6 runs (98 to 102 atoms): 549 to 1,214 s each on 16 vCPUs (AMD EPYC, Intel Xeon).", "HSE06 levels in VASP, 4 runs (98 to 102 atoms): 110 to 142 s each on 16 vCPUs (AMD EPYC, Intel Xeon).", "r²SCAN optical spectrum in VASP, 4 runs (98 to 102 atoms): 435 to 763 s each on 16 vCPUs (AMD EPYC, Intel Xeon).", "r²SCAN response to a field in VASP (again, by damped steps, as the Born charges had missed their sum rule) (99 atoms): 1,650 s on 16 vCPUs (AMD EPYC)."]}